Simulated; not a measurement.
{"formula": "C8H20Cl4N2Pb", "space_group": "P2_1/c", "property": "refractive index and optical absorption", "method": {"name": "r²SCAN with spin–orbit coupling, by independent particles, with the shift that would give HSE06's gap without the coupling, and without excitons, local fields or phonons", "program": "dft", "known_error": "In our tests it missed 15 measured gaps of compounds of Tl, Pb or Bi by 0.4 eV on average, mostly too low, and eight refractive indices were 4% too high."}, "notes": ["Each transition is smeared by 0.1 eV, which limits how well an onset is placed.", "Local fields would lower the index and the absorption most for light polarised perpendicular to its layers. In our tests on four layered semiconductors, that index less the one within the layers was 0.2 to 0.6 too high, so a large birefringence may be half the real one, and a small one many times too small or of the wrong sign.", "If this is a halide perovskite, its gap with the coupling is far too narrow: in our tests by 0.5 eV with germanium, and in static cubic cells by 1.1 to 2.1 with tin and 1.5 with lead.", "The remaining notes are on the crystal's structure and ground state.", "Without spin–orbit coupling, the gap in r²SCAN+rVV10 of a halide of Tl or Pb is typically about 10% too narrow.", "With spin–orbit coupling a gap in r²SCAN+rVV10 is usually too narrow, so it needn't be nearer the real one than the gap without."], "values": {"refractive_index_at_long_wavelengths": 1.75, "electronic_permittivity": 3.06, "refractive_index_at_589_nm": 1.8, "refractive_index_at_589_nm_by_polarisation": {"nearly perpendicular to the bc plane": 1.77, "along b": 1.81, "at 8° from c": 1.82}, "birefringence_at_long_wavelengths": 0.031, "birefringence_at_589_nm": 0.046, "abbe_number": 17, "onset_of_direct_absorption_at_1_per_μm_eV": 3.05, "onset_above_band_gap_eV": 0.0, "onset_of_direct_absorption_at_10_per_μm_eV": 4.09, "direct_absorption_at_589_nm_per_μm": 0, "efficiency_of_an_ideal_solar_cell_0.5_μm_thick_by_direct_absorption_percent": 3.8}, "structure": {"cell": {"a": 12.918, "b": 7.61, "c": 8.031, "beta": 107.19}, "sites": [["N", "4e", 0.1915, 0.0264, 0.5289], ["H", "4e", 0.1252, 0.5235, 0.059], ["H", "4e", 0.178, 0.0255, 0.3956], ["H", "4e", 0.2014, 0.157, 0.5683], ["H", "4e", 0.2682, 0.7165, 0.0946], ["H", "4e", 0.3298, 0.618, 0.4059], ["H", "4e", 0.3404, 0.1006, 0.8361], ["H", "4e", 0.3945, 0.1088, 0.5394], ["H", "4e", 0.4118, 0.6057, 0.9652], ["H", "4e", 0.481, 0.7075, 0.2789], ["H", "4e", 0.4739, 0.5117, 0.6758], ["Pb", "2a", 0, 0, 0], ["C", "4e", 0.2898, 0.5778, 0.1153], ["C", "4e", 0.3492, 0.5379, 0.307], ["C", "4e", 0.3933, 0.5314, 0.0687], ["C", "4e", 0.4562, 0.57, 0.2614], ["Cl", "4e", 0.0433, 0.6917, 0.2179], ["Cl", "4e", 0.2253, 0.0748, 0.1506]], "relaxed_in": "r²SCAN+rVV10", "starting_structure": "a measured one from the Crystallography Open Database"}, "ground_state": {"method": "r²SCAN+rVV10", "program": "dft", "energy_above_hull_meV_per_atom": 116, "magnetic_order": "none"}, "notes_on_the_results": {"notes": ["Every transition is moved up by 0.43 eV, which without the coupling would make the least direct gap 3.89 eV, as in HSE06. The coupling narrows r²SCAN's least direct gap by 0.85 eV, to 2.62 eV, which the shift makes 3.05 eV. It narrows r²SCAN's band gap by 0.84 eV, and the same change turns the 3.89 eV in HSE06 into 3.05 eV.", "Some polarisation reaches 1 per μm at 3.05 eV, and at 3.64 eV all of them do, a spread of 0.59 eV. The first polarisation lies along b and the last perpendicular to the bc plane, 90° apart.", "Up to 10 eV, the mean ε₂, smoothed, has peaks of 0.42 at 3.3 eV, 0.97 at 4.2 eV, 1.8 at 5.4 eV and 1.8 at 7.2 eV.", "Sunlight (AM1.5G) offers 1.6 mA/cm² above the band gap of 3.05 eV, of which a film 500 nm thick on a mirror, with no reflection at its front, absorbs 1.5. With only the radiative loss of a perfect absorber with that gap, a film's efficiency would be 3.8%.", "Without the coupling, by the same functional and shift, absorption would reach 1 per μm at 3.89 eV, which is at its band gap of 3.89 eV; the spread between polarisations would be 0.94 eV; the index at 589 nm would be 1.77; the Abbe number would be 26.5; a film's efficiency would be 0.1%."]}, "run_times": {"this_property": ["r²SCAN single point, 2 runs (70 atoms): 8 s (12 k-points) and 20 s (60 k-points) on 16 vCPUs (AMD EPYC).", "r²SCAN single point with band energies, 2 runs (70 atoms, 12 k-points): 11 s (bands at 10 k-points) and 22 s (bands at 44 k-points) on 16 vCPUs (AMD EPYC).", "HSE06 single point with band energies (70 atoms, 12 k-points, bands at 3 k-points): 35 s on 32 vCPUs (AMD EPYC).", "r²SCAN+SOC single point with band energies (70 atoms, 12 k-points, with a search for the band edges over many further k-points): 36 s on 16 vCPUs (AMD EPYC).", "r²SCAN+SOC single point with independent-particle optics (70 atoms, 24 k-points, 192-point k-mesh for the optics, 354 empty bands): 63 min on 32 vCPUs (AMD EPYC).", "r²SCAN single point with independent-particle optics, 2 runs (70 atoms, 24 k-points, 177 empty bands): 4.9 min (192-point k-mesh for the optics) and 14 min on 16 vCPUs (AMD EPYC).", "Together these used 40 vCPU-hours."]}}